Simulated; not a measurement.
{"formula": "Bi3W2SbO12", "space_group": "P1", "property": "Seebeck coefficient against doping and temperature", "of": {"carriers": "electrons"}, "method": {"name": "Boltzmann equation at a constant relaxation time, on HSE06's bands with spin–orbit coupling, as our own script fitted them to its levels and r²SCAN's", "program": "The DFT code and BoltzTraP2 26.3.1", "known_error": "In our only tests with gaps over 1 eV in r²SCAN, on three oxides and TiCoSb, whose gaps reach 2.2 eV, it fell short of all 14 measured coefficients, typically by a third. Our checks add no k-points between the lines that a note describes, so a value can occasionally be off by several times what they show, above all where many bands cross near an edge, as in a supercell."}, "notes": ["Each mass is that of one parabolic band with as many electrons and the same conductivity or Seebeck coefficient.", "While one sign of carrier conducts, the coefficient depends on how the relaxation time changes with energy, and not on its length. The second set of values has scattering in proportion to the density of states, which in doped crystals missed measurements by more, nearly always falling short, and sometimes had the wrong sign.", "The highest power factor is sought among the dopings of 10¹⁷ to 10²¹ per cm³ that give the coefficient the carriers' own sign, and leave the Fermi level within 0.5 eV of the gap.", "Doping only moves the Fermi level in the static crystal's bands, which is crude at 10²¹ per cm³. Phonon drag and polarons are left out, and whether the crystal can be so doped or so heated isn't calculated."], "caution": "Some of these results are doubtful; see the notes after them.", "structure": {"cell": {"a": 5.466, "b": 5.514, "c": 8.752, "alpha": 108.64, "beta": 89.99, "gamma": 90.58}, "sites": [["Bi", "1a", 0, 0, 0], ["Bi", "1a", 0.0536, 0.3608, 0.6887], ["Bi", "1a", 0.5027, 0.8547, 0.6869], ["W", "1a", 0.0215, 0.7261, 0.3414], ["W", "1a", 0.5266, 0.2282, 0.34], ["Sb", "1a", 0.5604, 0.4882, 0.9894], ["O", "1a", 0.1015, 0.9047, 0.556], ["O", "1a", 0.2456, 0.7313, 0.8326], ["O", "1a", 0.2402, 0.4771, 0.3058], ["O", "1a", 0.2977, 0.9818, 0.3031], ["O", "1a", 0.3091, 0.2354, 0.839], ["O", "1a", 0.4478, 0.402, 0.5556], ["O", "1a", 0.5907, 0.2005, 0.1239], ["O", "1a", 0.7489, 0.7153, 0.8455], ["O", "1a", 0.789, 0.0612, 0.3757], ["O", "1a", 0.753, 0.5637, 0.3808], ["O", "1a", 0.7968, 0.2287, 0.8515], ["O", "1a", 0.9534, 0.6885, 0.1253]], "relaxed_in": "r²SCAN", "starting_structure": "a calculated one from the Materials Project"}, "values": {"net_doping_per_cm3": [1e+18, 1e+19, 1e+20, 1e+21], "seebeck_coefficient_microvolt_per_K": {"300 K": [-528, -332, -147, -35], "600 K": [-610, -413, -220, -66], "900 K": [-658, -459, -264, -89]}, "seebeck_coefficient_with_scattering_by_density_of_states_microvolt_per_K": {"300 K": [-476, -281, -113, -34], "600 K": [-572, -374, -187, -61], "900 K": [-626, -429, -236, -79]}, "seebeck_coefficient_by_axis_microvolt_per_K": {"best conducting": {"300 K": [-533, -336, -153, -34], "600 K": [-616, -418, -225, -64], "900 K": [-661, -463, -267, -89]}, "second": {"300 K": [-528, -330, -141, -37], "600 K": [-604, -406, -213, -68], "900 K": [-653, -455, -260, -90]}, "third": {"300 K": [-460, -263, -80, null], "600 K": [-543, -346, -158, null], "900 K": [-607, -410, null, null]}}, "conductivity_over_relaxation_time_1e18_per_ohm_m_s": {"300 K": [0.03, 0.3, 2.8, 21], "600 K": [0.026, 0.26, 2.5, 21], "900 K": [0.024, 0.24, 2.3, 20]}, "conductivity_over_relaxation_time_by_axis_1e18_per_ohm_m_s": {"best conducting": {"300 K": [0.053, 0.53, 5.1, 41], "600 K": [0.048, 0.48, 4.7, 41], "900 K": [0.045, 0.45, 4.5, 40]}, "second": {"300 K": [0.034, 0.34, 3.2, 21], "600 K": [0.029, 0.29, 2.7, 21], "900 K": [0.026, 0.26, 2.5, 21]}, "third": {"300 K": [0.0029, 0.027, 0.17, null], "600 K": [0.0014, 0.014, 0.11, null], "900 K": [0.00098, 0.0096, null, null]}}, "fermi_level_above_the_conduction_band_bottom_eV": {"300 K": [-0.09, -0.03, 0.04, 0.26], "600 K": [-0.24, -0.12, 0.01, 0.26], "900 K": [-0.42, -0.24, -0.05, 0.25]}, "conductivity_mass_in_electron_masses": {"300 K": [0.93, 0.94, 1.0, 1.4], "600 K": [1.1, 1.1, 1.1, 1.4], "900 K": [1.2, 1.2, 1.2, 1.4]}, "seebeck_mass_in_electron_masses": {"300 K": [1.3, 1.3, 1.3, 1.2], "600 K": [1.2, 1.2, 1.2, 1.1], "900 K": [1.2, 1.2, 1.2, 1.1]}, "highest_power_factor_over_relaxation_time_1e10_W_per_m_K2_s": {"300 K": 6.2, "600 K": 13, "900 K": 21}, "doping_at_that_power_factor_per_cm3": {"300 K": 9e+19, "600 K": 2e+20, "900 K": 4e+20}, "seebeck_coefficient_at_that_power_factor_microvolt_per_K": {"300 K": -158, "600 K": -157, "900 K": -160}, "gap_of_these_bands_eV": 2.72}, "ground_state": {"method": "r²SCAN", "program": "dft", "energy_above_hull_meV_per_atom": 8, "magnetic_order": "none"}, "notes_on_the_results": {"notes": ["The bands are r²SCAN's, corrected by a fit to HSE06's own levels at 40 k-points. Near the edges the fit misses a point that is left out of it by about 1 meV, on average.", "The bands have a gap of 2.72 eV, against a gap of 2.01 eV in r²SCAN with spin–orbit coupling.", "Within 0.3 eV of their bottom, the conduction bands have minima at a point near k = (0.15, 0.01, −0.5) (2 valleys, in one spin–orbit branch). Here k is in the reciprocal axes of the conventional cell. Valleys with a barrier of under 15 meV between them count as one. Where the coupling parts the spins, a valley that is named for a point may lie beside it. Where two bands cross, the interpolation can make the crossing look like a valley.", "The sums count the calculated bands' states within 1.2 eV of the band edges, with BoltzTraP2's limit on the Fermi function's argument (fd._FD_XMAX) set to 60. For the second set, our script finds the mean squared velocity at each energy in bins of 0.005 meV, on up to eight randomly shifted k-meshes.", "BoltzTraP2 interpolated the bands from 1,090 k-points that symmetry leaves distinct, and misses further points near the edges by about 1 meV. The crystal's lattice planes lie up to 8.3 Å apart, so each k-point near a band edge was put on a line of 16 across the zone, at right angles to those planes. As a check, the sums were repeated with lines of half as many, and with a Fourier series that is smoother from one line to the next, each time with other random shifts. That changes the given tables of Seebeck coefficients and conductivities by 1% or less, with a coefficient's size taken as at least 86 μV/K and at most 500. The values along an axis are null wherever it conducts under 2% as well as the best, since the fit's errors of a few meV can exceed the bands' own dispersion along it.", "The values without an axis are for grains of all orientations side by side. In so low a symmetry the axes are the conductivity's principal ones, which are found anew at each doping and temperature. It can conduct under 5% as well along the third as it does at best, so the coefficient there is of little use.", "The remaining notes are on the crystal's structure and ground state.", "Without spin–orbit coupling, a wide gap in r²SCAN of an oxide of Bi is typically within about 10% of the measured edge of absorption."]}, "run_times": {"this_property": ["r²SCAN+SOC single point with band energies, 9 runs (18 atoms, 36 k-points): from 22 s (bands at 10 k-points) to 1.9 min (bands at 74 k-points) on 16 vCPUs, summing to 7.6 min.", "Gaussian-process model of a hybrid's correction to the bands, 3 runs: 2 to 3 s each on 4 vCPUs (Intel Xeon), summing to 7 s.", "HSE06+SOC single point with band energies, 3 runs (18 atoms, 18 k-points, light settings): from 2.6 min (bands at 9 k-points) to 4.8 min (bands at 12 k-points) on 16 vCPUs, summing to 10 min.", "r²SCAN+SOC single point with band energies, 8 runs (18 atoms, 36 k-points): from 86 s (bands at 91 k-points) to 2.4 min (bands at 92 k-points) on 16 vCPUs (Intel Xeon), summing to 14 min.", "BoltzTraP2, band interpolation and Boltzmann transport, 3 runs (18 atoms, 14 bands): from 29 s to 36 s (both of those: 1,090 irreducible k-points) on 4 vCPUs (AMD EPYC), summing to 1.7 min.", "BoltzTraP2, band interpolation and search for valleys (18 atoms, 14 bands, 363 irreducible k-points): 7 s on 4 vCPUs (AMD EPYC).", "Together these used 8.7 vCPU-hours."]}}